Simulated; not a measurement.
{"formula": "PdSi3P4", "space_group": "I-42m", "property": "electronic permittivity and Born charges", "method": {"name": "HSE06 perturbation theory, with the ions held, on the structure from r²SCAN", "program": "dft", "known_error": "In our tests of HSE06 on 19 crystals without moments, the electronic permittivity was typically 2% from the measured one, and at worst 35% too low."}, "notes": ["The indices and the reflectance, at normal incidence, hold well below the gap and above the vibrations, and the polarisability is by Clausius and Mossotti's relation. A single permittivity is a mean over directions, and the single index and the reflectance follow from the mean electronic permittivity. The principal indices are listed lowest first, and the birefringence is their spread.", "Tensors have x along a and y in the plane of a and b, and a Born tensor is that of the atom at its site's listed position, with a row for each direction of the field. An element's sites are numbered in the structure's order.", "The structure's stability wasn't tested in HSE06."], "caution": "Some of these results are doubtful; see the notes after them.", "structure": {"cell": {"a": 5.265, "c": 10.539}, "sites": [["Pd", "2a", 0, 0, 0], ["Si", "2b", 0, 0, 0.5], ["Si", "4d", 0, 0.5, 0.25], ["P", "8i", 0.2454, 0.2454, 0.3759]], "relaxed_in": "r²SCAN", "starting_structure": "a calculated one from the Alexandria database"}, "values": {"electronic_permittivity": 14.0, "refractive_index": 3.74, "principal_refractive_indices": [3.688, 3.688, 3.852], "birefringence": 0.164, "reflectance_below_the_gap": 0.335, "electronic_polarisability_Å3_per_formula_unit": 28.3, "electronic_permittivity_tensor": [[13.6, 0, 0], [0, 13.6, 0], [0, 0, 14.8]], "born_charges_e": [{"site": "Pd", "mean": -2.67, "tensor": [[-2.57, 0, 0], [0, -2.57, 0], [0, 0, -2.87]]}, {"site": "Si1", "mean": 2.38}, {"site": "Si2", "mean": 2.46, "tensor": [[2.47, -0.28, 0], [0.28, 2.47, 0], [0, 0, 2.44]]}, {"site": "P", "mean": -1.16, "tensor": [[-1.19, 0.35, 0.73], [0.35, -1.19, 0.73], [0.82, 0.82, -1.1]]}]}, "ground_state": {"method": "r²SCAN", "program": "dft", "energy_above_hull_meV_per_atom": 39, "magnetic_order": "none"}, "notes_on_the_results": {"notes": ["Those differ slightly, which adds to the error of any difference between the runs, and can by itself fail a check.", "The field's first k-mesh was too coarse, so HSE06's response is from a finer one.", "Where the gap without exact exchange is narrow or closed, as it is here, HSE06's electronic permittivity can be far off.", "The remaining notes are on the crystal's structure and ground state.", "In r²SCAN, a gap as narrow as this crystal's is often half the real one, or less."]}, "run_times": {"this_property": ["HSE06 single point (8 atoms, 75 k-points): 10 s on 16 vCPUs (AMD EPYC).", "HSE06 DFPT permittivity and Born charges with their ground state (8 atoms, 75 k-points): 16 min on 16 vCPUs (Intel Xeon).", "r²SCAN DFPT permittivity and Born charges with their ground state (8 atoms, 75 k-points): 98 s on 4 vCPUs (Intel Xeon).", "r²SCAN DFPT permittivity and Born charges with their ground state (8 atoms, 147 k-points, further k-points of its own for the field's response): 44 s on 16 vCPUs (Intel Xeon).", "HSE06 DFPT permittivity and Born charges with their ground state (8 atoms, 245 k-points, further k-points of its own for the field's response): 47 s on 32 vCPUs (AMD EPYC).", "Together these used 5.0 vCPU-hours."]}}